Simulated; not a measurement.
{"formula": "CsLiSO4", "space_group": "Pnma", "property": "orbital make-up of the electronic states", "method": {"name": "r²SCAN, with Löwdin's projections of the states", "program": "our DFT code", "known_error": "In our tests on 61 crystals, our DFT code and VASP agreed within 0.05 eV on a centre and 1 point on a share nine times in ten, but another choice of orbitals often changes a share by 10 to 60% of itself, and typically moves a centre by 0.1 eV, or by 0.3 for an early metal's d and 0.7 for a metal's p."}, "notes": ["Our DFT code projects the states on free atoms' orbitals, made orthogonal by Löwdin's method, and our own script averages over energy, so counts and shares are approximate.", "A shell's centre is the mean energy of the middle 80% of its filled states, over all its element's atoms, and its marks are the means around their 10% and 90% points. Its count includes its share of the bonds, so a formally empty shell has one too.", "What a shell has below the lowest energy that is counted, as in the 2s bands of N, O and F, is left out, so its count can be short.", "Energies are from the valence-band top, and states are counted down to −12 eV, or −17 for Cs 5p. A shell may have gaps between its marks, so its centre is a mean and needn't be a level. Weight in a distant band can pull a mark far out, and the centre too.", "The shares of the highest filled and the lowest empty state are means over any states that are degenerate with them. Those within 0.3 eV can differ, since a flatter band nearby can outweigh that state.", "The empty d shell of Cs isn't projected on, so the other atoms' shares take in part of that weight.", "These states are calculated without spin–orbit coupling, which would split Cs 5p.", "The remaining notes are on the crystal's structure and ground state.", "The gap in r²SCAN is typically 20 to 30% too narrow, by our tests."], "caution": "Some of these results are doubtful; see the notes after them.", "structure": {"cell": {"a": 8.659, "b": 5.456, "c": 9.567}, "sites": [["Cs", "4c", 0.0034, 0.25, 0.2184], ["Li", "4c", 0.3204, 0.25, 0.9171], ["S", "4c", 0.2091, 0.25, 0.5798], ["O", "4c", 0.0391, 0.25, 0.5783], ["O", "4c", 0.2653, 0.25, 0.7255], ["O", "8d", 0.2316, 0.5291, 0.0071]], "relaxed_in": "r²SCAN", "starting_structure": "a measured one from the Crystallography Open Database"}, "values": {"filled_shells": {"Cs 5p": {"electrons_per_atom": 6.0, "centre_eV": -6.15, "lower_mark_eV": -6.5, "upper_mark_eV": -5.3}, "S 3p": {"electrons_per_atom": 1.2, "centre_eV": -5.92, "lower_mark_eV": -6.4, "upper_mark_eV": -4.0}, "O 2p": {"electrons_per_atom": 5.0, "centre_eV": -2.55, "lower_mark_eV": -6.4, "upper_mark_eV": -0.2}}, "shares_within_0.3_eV_of_the_valence_band_top_percent": {"O 2p": 99, "the rest": 1}, "shares_within_0.3_eV_of_the_conduction_band_bottom_percent": {"O 2p": 1, "the rest": 99}, "shares_of_the_highest_filled_state_percent": {"O 2p": 99, "the rest": 1}, "shares_of_the_lowest_empty_state_percent": {"the rest": 100}}, "ground_state": {"method": "r²SCAN", "program": "our DFT code", "energy_above_hull_meV_per_atom": 0, "magnetic_order": "none"}, "notes_on_the_results": {"notes": ["The highest energy at which Cs 5p holds most of the states is −6.07 eV, with no empty range between that and the next filled states.", "The rest of the states lies in shells that aren't named, such as most elements' outer s, or in no orbital, as between the atoms. At the conduction-band bottom it is so large that the named shells are a poor description. Most metals' empty p shells aren't projected on, so their neighbours' counts and shares take in part of that weight."]}, "run_times": {"this_property": ["Our DFT code, r²SCAN single point with density of states (28 atoms, 45 k-points, 420-point k-mesh for the density of states): 38 s on 16 vCPUs (AMD EPYC)."]}}